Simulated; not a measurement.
{"material": "amorphous Mg₀.₇Si₀.₃O₀.₉₅N₀.₂₄ on InAlAs₂", "family": "amorphous insulators on silicon, germanium and other cubic channels", "design": {"channel": "InAlAs2", "host": "Mg", "guest": "Si", "share": 0.3, "nitrogen": 0.2}, "what": "one cell of amorphous Mg₀.₇Si₀.₃O₀.₉₅N₀.₂₄", "formula": "Mg42N14O57Si18", "method": "Quenched from the melt with the learned potential PET-MAD, which also gave the vibrations, and relaxed with its cell in r²SCAN (our DFT code). The gap with vibrations is from one snapshot, so its difference from the gap at rest is noisy. A gap is at Γ. It passes over one filled level for every 20 anions, and up to as many empty ones that are spread over fewer than ten atoms. The optical permittivity is from r²SCAN in VASP.", "check_against_measurements": {"summary": "This method failed its check, against internal photoemission from one group on 12 channels and photoemission from seven groups on silicon. Between channels, a change in the insulator's conduction edge over the channel's valence edge was 0.68 eV off (root mean square), where 0.5 was allowed and predicting no change gives 0.70. A change of insulator was 0.69 eV off for electrons, against 0.64, and 0.87 for holes, against 0.92. Without silica, both were about twice as far off as predicting no change. Against internal photoemission, the conduction edges of insulators other than silica lay 0.5 eV too low on silicon, on average, and 0.5 eV too high on germanium. Barriers for holes were 0.7 eV too high on average, and Al₂O₃'s and HfO₂'s on silicon 0.9 to 2.3 eV too high. Nine of the alloy channels weren't compared, SiGe among them. The channel's gap, which the barrier for electrons subtracts, is unchecked, as are the density, the permittivity and the bonds.", "properties": {}}, "caveats": ["By our own rule, a cell is partly crystallised if its cations' strongest Bragg peak is over half a perfect crystal's. Glassy ones have 0.15 to 0.4 of it, and some lie between.", "The hybrid's gaps of these glasses can miss those of real films by about 2 eV either way. Silica's is 9.9 eV against a measured 8.9 (Afanas'ev and Stesmans, 2000)."], "quench_ps": 14.1, "partly_crystallised": false, "density_g_cm3": 2.837, "optical_permittivity_zz": 2.909, "gap_ev": {"r2scan": 3.342, "hse06": 4.234, "dielectric_dependent_pbe0": 5.78, "dielectric_dependent_pbe0_with_vibrations": 5.421}, "cations": {"Mg": {"anions_around": 4.619, "median_bond_angstrom": 2.059}, "Si": {"anions_around": 4.0, "median_bond_angstrom": 1.655}}, "largest_force_left_ev_angstrom": 0.043, "structure_from_learned_potential": {"lattice_angstrom": [[11.567, 0.0, 0.0], [0.0, 11.567, 0.0], [0.0, 0.0, 11.567]], "sites_fractional": [["O", 0.2051, 0.4565, 0.1516], ["Si", 0.8422, 0.4309, 0.4812], ["O", 0.7318, 0.4569, 0.5635], ["O", 0.1663, 0.1944, 0.0818], ["Si", 0.1418, 0.7454, 0.1974], ["N", 0.7694, 0.732, 0.8591], ["Mg", 0.3365, 0.6242, 0.169], ["N", 0.5745, 0.9466, 0.1839], ["Mg", 0.1069, 0.4293, 0.8172], ["O", 0.5865, 0.5882, 0.8015], ["O", 0.0389, 0.8361, 0.6678], ["Si", 0.6298, 0.7564, 0.455], ["O", 0.0255, 0.1145, 0.3204], ["N", 0.3718, 0.1786, 0.9092], ["Mg", 0.4431, 0.2892, 0.3943], ["Si", 0.8587, 0.258, 0.1032], ["N", 0.9445, 0.7854, 0.0184], ["O", 0.6031, 0.3433, 0.3333], ["O", 0.4504, 0.268, 0.1103], ["Mg", 0.7373, 0.0896, 0.9322], ["O", 0.7373, 0.3272, 0.0793], ["Mg", 0.5575, 0.1842, 0.6836], ["N", 0.191, 0.0451, 0.7025], ["Si", 0.0117, 0.5768, 0.6163], ["O", 0.6043, 0.8848, 0.5058], ["O", 0.1916, 0.4608, 0.3893], ["Si", 0.5012, 0.8424, 0.253], ["Mg", 0.3084, 0.7697, 0.4364], ["Mg", 0.8008, 0.9161, 0.4799], ["O", 0.9438, 0.3589, 0.1445], ["O", 0.8206, 0.1872, 0.2201], ["Mg", 0.2778, 0.2719, 0.7966], ["Si", 0.091, 0.164, 0.6847], ["Mg", 0.0366, 0.4922, 0.1042], ["Mg", 0.2699, 0.0498, 0.0194], ["Si", 0.4215, 0.398, 0.6269], ["O", 0.1215, 0.8829, 0.2116], ["O", 0.739, 0.9264, 0.9996], ["Mg", 0.1861, 0.1702, 0.2468], ["Mg", 0.2368, 0.5601, 0.9643], ["O", 0.0592, 0.5461, 0.9384], ["Mg", 0.0182, 0.9384, 0.0831], ["Mg", 0.6182, 0.9402, 0.6786], ["Mg", 0.3619, 0.0373, 0.7971], ["O", 0.9623, 0.4587, 0.5507], ["Mg", 0.0937, 0.7227, 0.9239], ["O", 0.5626, 0.7944, 0.7343], ["O", 0.2013, 0.7111, 0.0717], ["N", 0.4032, 0.8914, 0.3553], ["Mg", 0.7938, 0.4665, 0.1937], ["O", 0.785, 0.9234, 0.6416], ["N", 0.381, 0.5208, 0.7039], ["O", 0.8689, 0.5685, 0.0765], ["O", 0.4444, 0.7497, 0.1619], ["Mg", 0.5456, 0.9348, 0.0061], ["N", 0.3264, 0.288, 0.6237], ["Mg", 0.22, 0.8513, 0.6701], ["Si", 0.8327, 0.8422, 0.933], ["Mg", 0.5457, 0.6479, 0.071], ["Si", 0.6251, 0.7203, 0.837], ["Mg", 0.0477, 0.9714, 0.7904], ["Mg", 0.6745, 0.4543, 0.7301], ["Mg", 0.8765, 0.6786, 0.365], ["O", 0.8877, 0.1726, 0.9971], ["O", 0.6692, 0.0905, 0.7784], ["Si", 0.9073, 0.6937, 0.1293], ["Mg", 0.9671, 0.176, 0.4845], ["O", 0.6342, 0.5053, 0.0928], ["O", 0.3984, 0.5896, 0.0043], ["O", 0.9583, 0.1131, 0.6545], ["O", 0.8061, 0.7425, 0.2122], ["Si", 0.4933, 0.2276, 0.9737], ["Mg", 0.8765, 0.5819, 0.8918], ["O", 0.967, 0.8922, 0.4427], ["O", 0.7632, 0.4533, 0.8836], ["O", 0.2315, 0.6934, 0.2973], ["Si", 0.2699, 0.4253, 0.2774], ["Mg", 0.5076, 0.11, 0.175], ["Mg", 0.1059, 0.5977, 0.3708], ["Si", 0.8925, 0.0813, 0.2808], ["O", 0.2671, 0.4093, 0.9019], ["O", 0.4499, 0.0446, 0.6434], ["N", 0.0151, 0.6708, 0.4995], ["Si", 0.6724, 0.4126, 0.9829], ["Mg", 0.2842, 0.1234, 0.5679], ["O", 0.8538, 0.2956, 0.4502], ["O", 0.5658, 0.6462, 0.5119], ["Mg", 0.5297, 0.0297, 0.4866], ["O", 0.8188, 0.0676, 0.3991], ["Mg", 0.7919, 0.0884, 0.6633], ["O", 0.3956, 0.4896, 0.2566], ["O", 0.2439, 0.0672, 0.3955], ["Mg", 0.5988, 0.4836, 0.4555], ["Si", 0.2627, 0.6116, 0.7008], ["O", 0.592, 0.753, 0.3192], ["O", 0.1148, 0.2222, 0.5532], ["Mg", 0.4433, 0.483, 0.8683], ["N", 0.0222, 0.6577, 0.22], ["Mg", 0.5266, 0.3988, 0.1888], ["O", 0.1064, 0.0022, 0.9548], ["N", 0.24, 0.7017, 0.8201], ["Mg", 0.74, 0.8955, 0.171], ["O", 0.3808, 0.9342, 0.9364], ["O", 0.5555, 0.764, 0.953], ["Mg", 0.4829, 0.6619, 0.6556], ["Si", 0.0435, 0.8116, 0.5276], ["O", 0.5458, 0.3551, 0.6835], ["N", 0.0959, 0.255, 0.7987], ["O", 0.5828, 0.1198, 0.0107], ["O", 0.331, 0.0562, 0.1871], ["N", 0.1439, 0.5272, 0.6625], ["O", 0.8262, 0.508, 0.3601], ["O", 0.7684, 0.7483, 0.4641], ["O", 0.1739, 0.8557, 0.4918], ["Mg", 0.0595, 0.1715, 0.9524], ["Mg", 0.2828, 0.3084, 0.0427], ["O", 0.3123, 0.7124, 0.6018], ["Mg", 0.3677, 0.7649, 0.9394], ["Mg", 0.8661, 0.7938, 0.7118], ["O", 0.4473, 0.4279, 0.4912], ["Mg", 0.1849, 0.3804, 0.5489], ["O", 0.2954, 0.29, 0.2979], ["O", 0.4631, 0.1193, 0.3579], ["O", 0.928, 0.6201, 0.7211], ["Mg", 0.1073, 0.9612, 0.3671], ["O", 0.6504, 0.1406, 0.5447], ["O", 0.8992, 0.9233, 0.842], ["Si", 0.3569, 0.0244, 0.3219], ["N", 0.5563, 0.3517, 0.9246], ["Mg", 0.7109, 0.2179, 0.4065], ["O", 0.8909, 0.9757, 0.1925]]}, "structure_after_r2scan": {"lattice_angstrom": [[11.689, 0.107, -0.155], [0.107, 11.605, -0.042], [-0.155, -0.042, 11.372]], "sites_fractional": [["O", 0.2045, 0.4591, 0.1472], ["Si", 0.8416, 0.4321, 0.4824], ["O", 0.7322, 0.4602, 0.5631], ["O", 0.1664, 0.1959, 0.0805], ["Si", 0.142, 0.7455, 0.198], ["N", 0.7687, 0.7328, 0.8535], ["Mg", 0.3412, 0.6317, 0.1764], ["N", 0.578, 0.9462, 0.1906], ["Mg", 0.1117, 0.4308, 0.8175], ["O", 0.5852, 0.5912, 0.8008], ["O", 0.0382, 0.838, 0.6697], ["Si", 0.6303, 0.751, 0.4566], ["O", 0.0235, 0.1145, 0.3205], ["N", 0.3732, 0.1776, 0.9098], ["Mg", 0.4405, 0.2886, 0.3942], ["Si", 0.8609, 0.259, 0.1017], ["N", 0.9448, 0.783, 0.0161], ["O", 0.5996, 0.3411, 0.3375], ["O", 0.453, 0.2672, 0.1129], ["Mg", 0.7373, 0.0869, 0.9356], ["O", 0.7402, 0.3295, 0.078], ["Mg", 0.559, 0.184, 0.6798], ["N", 0.1933, 0.045, 0.7025], ["Si", 0.0147, 0.5774, 0.6179], ["O", 0.6056, 0.8813, 0.5037], ["O", 0.191, 0.4602, 0.3869], ["Si", 0.5018, 0.8446, 0.2554], ["Mg", 0.3098, 0.7763, 0.4401], ["Mg", 0.7978, 0.9146, 0.4745], ["O", 0.947, 0.3573, 0.1435], ["O", 0.8224, 0.1894, 0.2184], ["Mg", 0.2807, 0.2731, 0.7951], ["Si", 0.0947, 0.1635, 0.6856], ["Mg", 0.0354, 0.4908, 0.1049], ["Mg", 0.2677, 0.0487, 0.0143], ["Si", 0.4198, 0.3989, 0.625], ["O", 0.1203, 0.8827, 0.2105], ["O", 0.7374, 0.924, 0.9981], ["Mg", 0.1813, 0.1734, 0.2481], ["Mg", 0.2362, 0.553, 0.9809], ["O", 0.0604, 0.5428, 0.94], ["Mg", 0.0166, 0.9384, 0.0771], ["Mg", 0.6221, 0.9399, 0.6787], ["Mg", 0.366, 0.0372, 0.7951], ["O", 0.9607, 0.4604, 0.5547], ["Mg", 0.0903, 0.714, 0.9165], ["O", 0.5604, 0.7985, 0.7348], ["O", 0.2016, 0.7103, 0.0726], ["N", 0.405, 0.8942, 0.3579], ["Mg", 0.7958, 0.4696, 0.1906], ["O", 0.7865, 0.9231, 0.6387], ["N", 0.382, 0.5203, 0.705], ["O", 0.8707, 0.5695, 0.0758], ["O", 0.4398, 0.76, 0.1567], ["Mg", 0.544, 0.9328, 0.007], ["N", 0.3277, 0.2883, 0.6207], ["Mg", 0.219, 0.8493, 0.6793], ["Si", 0.8318, 0.8417, 0.9305], ["Mg", 0.5469, 0.6509, 0.0764], ["Si", 0.6249, 0.7219, 0.8374], ["Mg", 0.04, 0.9752, 0.7851], ["Mg", 0.6706, 0.4574, 0.7272], ["Mg", 0.8781, 0.677, 0.3669], ["O", 0.8878, 0.1726, 0.9942], ["O", 0.6718, 0.0908, 0.7779], ["Si", 0.9096, 0.6947, 0.129], ["Mg", 0.9649, 0.1755, 0.4856], ["O", 0.6347, 0.5061, 0.0942], ["O", 0.3994, 0.5904, 0.0108], ["O", 0.9621, 0.11, 0.6591], ["O", 0.8088, 0.7434, 0.212], ["Si", 0.4942, 0.2269, 0.9749], ["Mg", 0.8736, 0.5799, 0.8908], ["O", 0.9643, 0.8907, 0.4391], ["O", 0.759, 0.4529, 0.8826], ["O", 0.2339, 0.6957, 0.3013], ["Si", 0.2701, 0.4271, 0.2751], ["Mg", 0.5077, 0.1094, 0.1779], ["Mg", 0.1109, 0.6014, 0.3742], ["Si", 0.8922, 0.0812, 0.279], ["O", 0.2717, 0.4097, 0.9033], ["O", 0.4516, 0.0456, 0.6413], ["N", 0.0155, 0.6718, 0.5013], ["Si", 0.6701, 0.4129, 0.9816], ["Mg", 0.2845, 0.1228, 0.5663], ["O", 0.8509, 0.2957, 0.4547], ["O", 0.5678, 0.6444, 0.5169], ["Mg", 0.5281, 0.0256, 0.4831], ["O", 0.8206, 0.0682, 0.3983], ["Mg", 0.7938, 0.0861, 0.6636], ["O", 0.3941, 0.4896, 0.2565], ["O", 0.2419, 0.067, 0.3903], ["Mg", 0.5927, 0.4801, 0.4587], ["Si", 0.2639, 0.6109, 0.7017], ["O", 0.5862, 0.7437, 0.3187], ["O", 0.1129, 0.2209, 0.5518], ["Mg", 0.4379, 0.4836, 0.8741], ["N", 0.0258, 0.659, 0.2202], ["Mg", 0.5267, 0.3999, 0.189], ["O", 0.1038, 0.004, 0.9513], ["N", 0.2389, 0.7014, 0.8209], ["Mg", 0.742, 0.8959, 0.1706], ["O", 0.3804, 0.932, 0.9343], ["O", 0.56, 0.7632, 0.957], ["Mg", 0.4807, 0.6621, 0.6585], ["Si", 0.0431, 0.8127, 0.5276], ["O", 0.548, 0.3549, 0.6753], ["N", 0.1006, 0.2578, 0.7985], ["O", 0.584, 0.1185, 0.0125], ["O", 0.3327, 0.0535, 0.181], ["N", 0.1473, 0.5264, 0.6609], ["O", 0.8297, 0.5074, 0.3588], ["O", 0.768, 0.7441, 0.4655], ["O", 0.1712, 0.856, 0.4935], ["Mg", 0.0581, 0.1741, 0.9506], ["Mg", 0.285, 0.3023, 0.0429], ["O", 0.3129, 0.7123, 0.6034], ["Mg", 0.3615, 0.7642, 0.9489], ["Mg", 0.8664, 0.7919, 0.7077], ["O", 0.4401, 0.4314, 0.4877], ["Mg", 0.1836, 0.3783, 0.5471], ["O", 0.2946, 0.2912, 0.2928], ["O", 0.4578, 0.1205, 0.3575], ["O", 0.9365, 0.6235, 0.7261], ["Mg", 0.1055, 0.9617, 0.3665], ["O", 0.6502, 0.1355, 0.5415], ["O", 0.8965, 0.9254, 0.8434], ["Si", 0.355, 0.025, 0.3188], ["N", 0.5537, 0.3509, 0.9259], ["Mg", 0.7096, 0.2176, 0.4077], ["O", 0.8909, 0.9765, 0.188]]}, "run_times": ["r²SCAN and HSE06 on the channel's crystal in our DFT code (8 atoms): 322 s on 16 vCPUs (Intel Xeon).", "melt, quench and vibrations of the glass with PET-MAD, 6 runs (131 atoms): 1,173 to 3,138 s each on 4 vCPUs (AMD EPYC, Intel Xeon).", "r²SCAN relaxation of the glass in our DFT code, 6 runs (131 atoms): 105 to 505 s each on 16 vCPUs (AMD EPYC, Intel Xeon).", "levels of the glass in our DFT code, once with HSE06 and twice with dielectric-dependent PBE0, 6 runs (131 atoms): 278 to 562 s each on 16 vCPUs (AMD EPYC, Intel Xeon).", "melt and quench of the insulator on the channel with PET-MAD, 10 runs (280 atoms): 535 to 1,618 s each on 16 vCPUs (AMD EPYC, Intel Xeon).", "r²SCAN relaxation of the stack in our DFT code, 10 runs (280 atoms): 223 to 1,150 s each on 16 vCPUs (AMD EPYC, Intel Xeon)."]}